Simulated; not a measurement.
{"formula": "SmAu2In", "space_group": "Fm-3m", "property": "Mössbauer parameters", "of": {"nucleus": "197Au"}, "method": {"name": "r²SCAN", "program": "our DFT code", "known_error": "In our tests on ten salts, and no alloy, its splittings missed the measured ones by 0.4 mm/s on average, and by as much where they were small."}, "notes": ["The parameters are for atoms at rest. They are calculated with harder PAW data than usual. Velocities are for the γ ray of 77.3 keV.", "The line was fitted to shifts from −1.47 to +2.45 mm/s, so one outside that range may be further off.", "The values leave out spin–orbit coupling.", "The remaining notes are on the crystal's structure and ground state.", "Sm is calculated as trivalent, with its 4f electrons held in the core, so their moment and levels are left out. Its PAW file is pslibrary's, regenerated with an added f projector that was set by agreement with VASP.", "The ground state's values with spin–orbit coupling are our DFT code's without it, plus the changes that VASP finds in r²SCAN, since our DFT code can't add it with our PAW files that hold 4f electrons in the core."], "values": {"sites": {"Au": {"isomer_shift_mm_per_s": null, "quadrupole_splitting_mm_per_s": 0}}}, "structure": {"cell": {"a": 7.026}, "sites": [["Sm", "4a", 0, 0, 0], ["Au", "8c", 0.25, 0.25, 0.25], ["In", "4b", 0.5, 0.5, 0.5]], "relaxed_in": "r²SCAN", "starting_structure": "a measured one from the Crystallography Open Database"}, "ground_state": {"method": "r²SCAN", "program": "our DFT code", "energy_above_hull_meV_per_atom": 0, "magnetic_order_without_4f_moments": "none"}, "notes_on_the_results": {"notes": ["At Au the isomer shift comes out as +4.86 mm/s.", "By Löwdin's projections, Au's d orbitals hold 9.64 electrons. These counts move charge from anions to cations, so they compare only between sites with like neighbours, and to about 0.03 electron.", "The isomer shift is against a source in Pt, from the density at the nucleus by a straight line that is fitted to the measured shifts of 12 sites. It misses those by nearly a fifth of their range, so the shift isn't given as a value. Any hyperfine field from the 4f moments of Sm is left out."]}, "run_times": {"this_property": ["Our DFT code, r²SCAN single point with electric field gradients, 2 runs (4 atoms, 800 eV cutoff): 18 s (17×17×17 k-mesh) and 36 s (23×23×23 k-mesh) on 4 vCPUs (AMD EPYC).", "Our DFT code, r²SCAN single point (4 atoms, 14×14×14 k-mesh): 10 s on 4 vCPUs (AMD EPYC).", "Together these used 4.3 vCPU-minutes."]}}